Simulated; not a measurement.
{"formula": "KCuFeBr5", "space_group": "P1", "property": "magnetic ground state among collinear orders", "method": {"name": "r²SCAN+U+rVV10 (U = 2.5 eV on Fe)", "program": "dft", "known_error": "On oxides and halides with a U in our tests, it told rightly whether a magnet has a net moment or is an antiferromagnet in 158 of 184, missed measured ordered moments by 0.3 μB on average, and gave an order to 10 of 11 that really have none. Its competing phases and elements may have used any of our builds. Put on one zero, their energies agreed within 0.13 meV per atom in nine of ten, but about one magnetic run in fifty ended in another state."}, "notes": ["The moments are spins alone, and a site's is that within a sphere whose radius is about 0.4 of its atom's shortest bond.", "A label such as Cu2 counts that element's sites, in the structure's order.", "r²SCAN binds monovalent Cu in halides too weakly against divalent Cu and the metal, by 0.3 to 0.5 eV for each Cu atom in our tests against measurement. So it makes the real CuCl, CuBr and CuI unstable, and halides with less Cu too stable.", "With a U, an order of the d orbitals can distort a crystal far more than it really does."], "caution": "Some of these results are doubtful; see the notes after them.", "values": {"magnetic_order": "antiferromagnetic", "kind_of_order_is_decided_in_this_method": false, "net_moment_μB_per_formula_unit": 0.0, "site_moments_μB": {"Cu2": [0.42, -0.42], "Cu1": [0.43, -0.43], "Fe2": [3.55, -3.55], "Fe1": [3.63, -3.63], "Br8": [0.13, -0.13], "Br6": [0.11, -0.11], "Br7": [0.04, -0.04], "Br3": [0.1, -0.1], "Br10": [0.11, -0.11], "Br4": [0.06, -0.06], "Br9": [0.04, -0.04], "Br1": [0.06, -0.06], "Br2": [0.04, -0.04]}, "list_of_orders": [{"order": "parallel spins", "energy_meV_per_magnetic_atom": 0}, {"order": "spins opposed in none of the Cu–Fe pairs at 4.26 Å, none of the Cu–Cu pairs at 4.49 Å, half of the Cu–Fe pairs at 4.99 Å and half of the Fe–Fe pairs at 5.49 Å", "energy_meV_per_magnetic_atom": 0.1}, {"order": "the ground state's order (spins opposed in 1/4 of the Cu–Fe pairs at 4.26 Å, half of the Cu–Cu pairs at 4.49 Å, 1/4 of the Cu–Fe pairs at 4.99 Å and none of the Fe–Fe pairs at 5.49 Å)", "energy_meV_per_magnetic_atom": 3.2}]}, "structure": {"cell": {"a": 7.475, "b": 7.475, "c": 8.989, "alpha": 101.1, "beta": 101.12, "gamma": 104.06}, "sites": [["K", "1a", 0, 0, 0], ["K", "1a", 0.2843, 0.7161, 0.502], ["Cu", "1a", 0.6282, 0.3484, 0.7505], ["Cu", "1a", 0.6461, 0.363, 0.2519], ["Fe", "1a", 0.3375, 0.6625, 0.002], ["Fe", "1a", 0.9481, 0.0506, 0.4993], ["Br", "1a", 0.0537, 0.6015, 0.7984], ["Br", "1a", 0.2347, 0.1177, 0.7082], ["Br", "1a", 0.3383, 0.4149, 0.1436], ["Br", "1a", 0.3997, 0.9474, 0.2056], ["Br", "1a", 0.5674, 0.4334, 0.5021], ["Br", "1a", 0.5846, 0.6593, 0.8601], ["Br", "1a", 0.6957, 0.0471, 0.6417], ["Br", "1a", 0.7176, 0.2772, 0.0012], ["Br", "1a", 0.8836, 0.7655, 0.2924], ["Br", "1a", 0.9518, 0.3053, 0.3615]], "relaxed_in": "r²SCAN+U+rVV10 (U = 2.5 eV on Fe)", "starting_structure": "a calculated one from the Alexandria database"}, "ground_state": {"method": "r²SCAN+U+rVV10", "program": "dft", "energy_above_hull_meV_per_atom": 59}, "notes_on_the_results": {"notes": ["By their coarse meshes of k-points, the list's energies can be several meV off.", "The crystal's structure is within 0.1 Å of space group C2.", "The crystal's relaxation began in space group C2/c with 16 atoms in the primitive cell, and didn't keep that symmetry.", "The magnetic order is undecided, since the lowest states are too close to rank with confidence. One of them has a net moment of 5.0 μB per formula unit, and the values are for another. Spins are parallel out to 4.26 Å, and opposed in all of the Cu1–Fe2 pairs at 4.30 Å and in none of the Cu1–Cu2 pairs at 4.46 Å. The spins form (1 0 −1) layers 3.0 to 3.2 Å apart, two up and two down.", "This is the lowest state found from 20 collinear starts. The list's distances and energies, per Cu or Fe atom, are from rougher runs with fewer k-points, on the structure relaxed from parallel spins. With the two compared states relaxed and with the full k-points, this state lies 0.3 meV per Cu or Fe atom below parallel spins. The gap depends on the order: in r²SCAN+U+rVV10 and on the same k-points, another state, with a net moment of 5.0 μB per formula unit, has a gap that is 0.21 eV narrower. The list leaves out further states, from +3.2 up.", "The electrons with a U may settle in several states, and this is the lowest that a search found in this cell. The orbitals with a U have less symmetry than the starting structure, and the atoms were free to follow.", "The crystal has moments on Cu, which has no U, and in our tests on such compounds the gap in r²SCAN+U+rVV10 was typically a third of HSE06's."]}}